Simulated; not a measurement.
{"series": "on bare Ag(111): TiL₄ dissociates at its bond to L", "what_changes": "the ligand L", "about": "These values are gathered from the members' own records, and the series may have further members that aren't given here. A pair of members is compared in the methods that have both. The methods disagree on it if two put it in opposite orders, each by more than any stated margin, and it's otherwise too close to tell if one is within that margin. Signs are counted likewise. A percentage is null where the mean size is within the margin. Agreement between methods doesn't show that they're right.", "quantities": [{"quantity": "the barrier from the lowest earlier minimum on the surface to the saddle, in eV", "methods_and_checks": ["Plane-wave PAW DFT on slabs in the DFT code, with no zero-point terms. A learned potential proposed the structures, r²SCAN+rVV10 converged them, and any other method is a single point on those. This sort of step missed our check against measurements. Against 10 barriers from the gas to the dissociation of H₂, CH₄ and NH₃ on elemental metals, derived from experiments, r²SCAN+rVV10 was off by 0.34 eV on average (55% of their mean size), and too low in 9. Of 24 differences over 0.3 eV between those cases, r²SCAN+rVV10 had the right sign in 24, and was off by 0.26 eV (35%) on average. Most of the references are for a rigid face, where ours relaxes. That of H₂ on Ru is on the way in from the gas, where ours is a later saddle. No precursor was checked. RPBE has no dispersion term, so can put a state that dispersion binds, as it does a large adsorbed molecule, far too high. The methods' agreement is therefore also counted without it."], "members": [{"member": "Cl", "note": "Its own record lists a doubt.", "r²SCAN+rVV10": 0.4, "rev-vdW-DF2": 0.46, "RPBE": 0.79}, {"member": "NMe₂", "r²SCAN+rVV10": 1.24, "rev-vdW-DF2": 1.23, "RPBE": 1.37}], "agreement": {"margin": 0.03, "all methods but RPBE": {"on_each_member's_sign": {"agree": 2, "disagree": 0}, "on_each_pair's_order": {"agree": 1, "disagree": 0}}, "all methods": {"on_each_member's_sign": {"agree": 2, "disagree": 0}, "on_each_pair's_order": {"agree": 1, "disagree": 0}}, "rev-vdW-DF2 against r²SCAN+rVV10": {"on_each_member's_sign": {"agree": 2, "disagree": 0}, "on_each_pair's_order": {"agree": 1, "disagree": 0}, "mean_difference": 0.025, "mean_absolute_difference_as_percent_of_the_mean_size": 4.3, "mean_absolute_difference_in_changes_between_members_as_percent_of_their_mean_size": 8.3}, "RPBE against r²SCAN+rVV10": {"on_each_member's_sign": {"agree": 2, "disagree": 0}, "on_each_pair's_order": {"agree": 1, "disagree": 0}, "mean_difference": 0.26, "mean_absolute_difference_as_percent_of_the_mean_size": 31.7, "mean_absolute_difference_in_changes_between_members_as_percent_of_their_mean_size": 31.0}}}, {"quantity": "the largest rise on the whole way from the reactants to the products, any desorption included, in eV", "methods_and_checks": ["Plane-wave PAW DFT on slabs in the DFT code, with no zero-point terms. A learned potential proposed the structures, r²SCAN+rVV10 converged them, and any other method is a single point on those. This sort of step missed our check against measurements. Against 10 barriers from the gas to the dissociation of H₂, CH₄ and NH₃ on elemental metals, derived from experiments, r²SCAN+rVV10 was off by 0.34 eV on average (55% of their mean size), and too low in 9. Of 24 differences over 0.3 eV between those cases, r²SCAN+rVV10 had the right sign in 24, and was off by 0.26 eV (35%) on average. Most of the references are for a rigid face, where ours relaxes. That of H₂ on Ru is on the way in from the gas, where ours is a later saddle. No precursor was checked. RPBE has no dispersion term, so can put a state that dispersion binds, as it does a large adsorbed molecule, far too high. The methods' agreement is therefore also counted without it."], "members": [{"member": "Cl", "note": "Its own record lists a doubt.", "r²SCAN+rVV10": 0.4, "rev-vdW-DF2": 0.46, "RPBE": 1.32}, {"member": "NMe₂", "r²SCAN+rVV10": 1.24, "rev-vdW-DF2": 1.23, "RPBE": 2.93}], "agreement": {"margin": 0.03, "all methods but RPBE": {"on_each_member's_sign": {"agree": 2, "disagree": 0}, "on_each_pair's_order": {"agree": 1, "disagree": 0}}, "all methods": {"on_each_member's_sign": {"agree": 2, "disagree": 0}, "on_each_pair's_order": {"agree": 1, "disagree": 0}}, "rev-vdW-DF2 against r²SCAN+rVV10": {"on_each_member's_sign": {"agree": 2, "disagree": 0}, "on_each_pair's_order": {"agree": 1, "disagree": 0}, "mean_difference": 0.025, "mean_absolute_difference_as_percent_of_the_mean_size": 4.3, "mean_absolute_difference_in_changes_between_members_as_percent_of_their_mean_size": 8.3}, "RPBE against r²SCAN+rVV10": {"on_each_member's_sign": {"agree": 2, "disagree": 0}, "on_each_pair's_order": {"agree": 1, "disagree": 0}, "mean_difference": 1.31, "mean_absolute_difference_as_percent_of_the_mean_size": 159.1, "mean_absolute_difference_in_changes_between_members_as_percent_of_their_mean_size": 91.7}}}, {"quantity": "the saddle's energy from the gas, in eV", "methods_and_checks": ["Plane-wave PAW DFT on slabs in the DFT code, with no zero-point terms. A learned potential proposed the structures, r²SCAN+rVV10 converged them, and any other method is a single point on those. This sort of step missed our check against measurements. Against 10 barriers from the gas to the dissociation of H₂, CH₄ and NH₃ on elemental metals, derived from experiments, r²SCAN+rVV10 was off by 0.34 eV on average (55% of their mean size), and too low in 9. Of 24 differences over 0.3 eV between those cases, r²SCAN+rVV10 had the right sign in 24, and was off by 0.26 eV (35%) on average. Most of the references are for a rigid face, where ours relaxes. That of H₂ on Ru is on the way in from the gas, where ours is a later saddle. No precursor was checked. RPBE has no dispersion term, so can put a state that dispersion binds, as it does a large adsorbed molecule, far too high. The methods' agreement is therefore also counted without it."], "members": [{"member": "Cl", "note": "Its own record lists a doubt.", "r²SCAN+rVV10": -0.49, "rev-vdW-DF2": -0.02, "RPBE": 1.32}, {"member": "NMe₂", "r²SCAN+rVV10": 0.01, "rev-vdW-DF2": 0.46, "RPBE": 2.93}], "agreement": {"margin": 0.03, "all methods but RPBE": {"on_each_member's_sign": {"agree": 0, "disagree": 0, "too_close_to_tell": 2}, "on_each_pair's_order": {"agree": 1, "disagree": 0}}, "all methods": {"on_each_member's_sign": {"agree": 0, "disagree": 1, "too_close_to_tell": 1}, "on_each_pair's_order": {"agree": 1, "disagree": 0}}, "rev-vdW-DF2 against r²SCAN+rVV10": {"on_each_member's_sign": {"agree": 0, "disagree": 0, "too_close_to_tell": 2}, "on_each_pair's_order": {"agree": 1, "disagree": 0}, "mean_difference": 0.46, "mean_absolute_difference_as_percent_of_the_mean_size": 184.0, "mean_absolute_difference_in_changes_between_members_as_percent_of_their_mean_size": 4.0}, "RPBE against r²SCAN+rVV10": {"on_each_member's_sign": {"agree": 0, "disagree": 1, "too_close_to_tell": 1}, "on_each_pair's_order": {"agree": 1, "disagree": 0}, "mean_difference": 2.37, "mean_absolute_difference_as_percent_of_the_mean_size": 946.0, "mean_absolute_difference_in_changes_between_members_as_percent_of_their_mean_size": 222.0}}}, {"quantity": "the adsorption energy, in eV", "methods_and_checks": ["Plane-wave PAW DFT on slabs in the DFT code, with no zero-point terms. A learned potential proposed the structures, r²SCAN+rVV10 converged them, and any other method is a single point on those. This sort of step missed our check against measurements. Against 10 barriers from the gas to the dissociation of H₂, CH₄ and NH₃ on elemental metals, derived from experiments, r²SCAN+rVV10 was off by 0.34 eV on average (55% of their mean size), and too low in 9. Of 24 differences over 0.3 eV between those cases, r²SCAN+rVV10 had the right sign in 24, and was off by 0.26 eV (35%) on average. Most of the references are for a rigid face, where ours relaxes. That of H₂ on Ru is on the way in from the gas, where ours is a later saddle. No precursor was checked. RPBE has no dispersion term, so can put a state that dispersion binds, as it does a large adsorbed molecule, far too high. The methods' agreement is therefore also counted without it."], "members": [{"member": "Cl", "note": "Its own record lists a doubt.", "r²SCAN+rVV10": -0.89, "rev-vdW-DF2": -0.48, "RPBE": 0.53}, {"member": "NMe₂", "r²SCAN+rVV10": -1.23, "rev-vdW-DF2": -0.77, "RPBE": 1.56}], "agreement": {"margin": 0.03, "all methods but RPBE": {"on_each_member's_sign": {"agree": 2, "disagree": 0}, "on_each_pair's_order": {"agree": 1, "disagree": 0}}, "all methods": {"on_each_member's_sign": {"agree": 0, "disagree": 2}, "on_each_pair's_order": {"agree": 0, "disagree": 1}}, "rev-vdW-DF2 against r²SCAN+rVV10": {"on_each_member's_sign": {"agree": 2, "disagree": 0}, "on_each_pair's_order": {"agree": 1, "disagree": 0}, "mean_difference": 0.435, "mean_absolute_difference_as_percent_of_the_mean_size": 41.0, "mean_absolute_difference_in_changes_between_members_as_percent_of_their_mean_size": 14.7}, "RPBE against r²SCAN+rVV10": {"on_each_member's_sign": {"agree": 0, "disagree": 2}, "on_each_pair's_order": {"agree": 0, "disagree": 1}, "mean_difference": 2.1, "mean_absolute_difference_as_percent_of_the_mean_size": 198.6, "mean_absolute_difference_in_changes_between_members_as_percent_of_their_mean_size": 402.9}}}, {"quantity": "the reaction energy, in eV", "methods_and_checks": ["Plane-wave PAW DFT on slabs in the DFT code, with no zero-point terms. A learned potential proposed the structures, r²SCAN+rVV10 converged them, and any other method is a single point on those. This sort of step missed our check against measurements. Against 10 barriers from the gas to the dissociation of H₂, CH₄ and NH₃ on elemental metals, derived from experiments, r²SCAN+rVV10 was off by 0.34 eV on average (55% of their mean size), and too low in 9. Of 24 differences over 0.3 eV between those cases, r²SCAN+rVV10 had the right sign in 24, and was off by 0.26 eV (35%) on average. Most of the references are for a rigid face, where ours relaxes. That of H₂ on Ru is on the way in from the gas, where ours is a later saddle. No precursor was checked. RPBE has no dispersion term, so can put a state that dispersion binds, as it does a large adsorbed molecule, far too high. The methods' agreement is therefore also counted without it."], "members": [{"member": "Cl", "note": "Its own record lists a doubt.", "r²SCAN+rVV10": -0.57, "rev-vdW-DF2": -0.12, "RPBE": 1.18}, {"member": "NMe₂", "r²SCAN+rVV10": -0.48, "rev-vdW-DF2": -0.03, "RPBE": 2.49}], "agreement": {"margin": 0.03, "all methods but RPBE": {"on_each_member's_sign": {"agree": 1, "disagree": 0, "too_close_to_tell": 1}, "on_each_pair's_order": {"agree": 1, "disagree": 0}}, "all methods": {"on_each_member's_sign": {"agree": 0, "disagree": 2}, "on_each_pair's_order": {"agree": 1, "disagree": 0}}, "rev-vdW-DF2 against r²SCAN+rVV10": {"on_each_member's_sign": {"agree": 1, "disagree": 0, "too_close_to_tell": 1}, "on_each_pair's_order": {"agree": 1, "disagree": 0}, "mean_difference": 0.45, "mean_absolute_difference_as_percent_of_the_mean_size": 85.7, "mean_absolute_difference_in_changes_between_members_as_percent_of_their_mean_size": 0.0}, "RPBE against r²SCAN+rVV10": {"on_each_member's_sign": {"agree": 0, "disagree": 2}, "on_each_pair's_order": {"agree": 1, "disagree": 0}, "mean_difference": 2.36, "mean_absolute_difference_as_percent_of_the_mean_size": 449.5, "mean_absolute_difference_in_changes_between_members_as_percent_of_their_mean_size": 1355.6}}}]}